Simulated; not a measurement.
{"formula": "FeTi4(PO4)6", "space_group": "C2", "property": "refractive index and optical absorption", "method": {"name": "r²SCAN+U by independent particles, moved to HSE06's gap, without excitons, local fields, phonons or spin–orbit coupling", "program": "dft", "known_error": "We have no test on magnets, and in our tests on 54 other crystals with direct gaps over 1.2 eV, it missed the refractive index measured below the gap by 3% on average."}, "notes": ["In a magnet one shift for all transitions is crude, and those within an ion's own shell, which colour many such crystals, are missing.", "The onsets share the error of HSE06's gap. In our tests on 44 magnetic insulators of 3d metals, HSE06 missed the measured gap, mostly an edge of absorption, by 0.7 eV on average, and was usually too wide.", "Coordinates of k are in the reciprocal axes of the conventional cell.", "The remaining notes are on the crystal's structure and ground state.", "In our tests on oxides, the gap in r²SCAN with a U missed measured ones by 0.5 eV on average, and was about as often too wide as too narrow.", "r²SCAN+U can choose the wrong magnetic order, or give one to a crystal that really has none.", "With a U, an order of the d orbitals can distort a crystal far more than it really does."], "caution": "Some of these results are doubtful; see the notes after them.", "structure": {"cell": {"a": 14.833, "b": 8.56, "c": 14.857, "beta": 109.3}, "sites": [["Fe", "4c", 0.1231, 0, 0.3732], ["Ti", "4c", 0.0522, 0.999, 0.1581], ["Ti", "4c", 0.0567, 0.5, 0.6677], ["Ti", "4c", 0.1957, 0.0016, 0.5843], ["Ti", "4c", 0.1957, 0.4991, 0.089], ["P", "2a", 0, 0.2886, 0], ["P", "2b", 0, 0.7885, 0.5], ["P", "4c", 0.102, 0.1381, 0.7432], ["P", "4c", 0.1088, 0.6501, 0.2558], ["P", "4c", 0.1438, 0.3571, 0.4998], ["P", "4c", 0.1448, 0.8548, 0.0007], ["P", "4c", 0.2475, 0.2111, 0.2579], ["O", "4c", 0.0098, 0.0511, 0.7415], ["O", "4c", 0.0134, 0.5879, 0.2573], ["O", "4c", 0.0167, 0.1835, 0.0886], ["O", "4c", 0.0383, 0.6895, 0.5888], ["O", "4c", 0.0554, 0.8874, 0.9131], ["O", "4c", 0.0679, 0.4176, 0.4113], ["O", "4c", 0.0792, 0.8961, 0.4853], ["O", "4c", 0.0843, 0.313, 0.7429], ["O", "4c", 0.0866, 0.3887, 0.0095], ["O", "4c", 0.1059, 0.8307, 0.2589], ["O", "4c", 0.1199, 0.0839, 0.6514], ["O", "4c", 0.1205, 0.3943, 0.5892], ["O", "4c", 0.1274, 0.5917, 0.1678], ["O", "4c", 0.1296, 0.9277, 0.0897], ["O", "4c", 0.1524, 0.1776, 0.4871], ["O", "4c", 0.1568, 0.6797, 0.0103], ["O", "4c", 0.1603, 0.1151, 0.2623], ["O", "4c", 0.1734, 0.5984, 0.7424], ["O", "4c", 0.1855, 0.0944, 0.8299], ["O", "4c", 0.1918, 0.6037, 0.3463], ["O", "4c", 0.2219, 0.3128, 0.17], ["O", "4c", 0.2241, 0.813, 0.6512], ["O", "4c", 0.2325, 0.9293, 0.9888], ["O", "4c", 0.2432, 0.4313, 0.5124]], "relaxed_in": "r²SCAN+U (U = 2.5 eV on Fe and 1.4 eV on Ti)", "starting_structure": "a calculated one from the Materials Project"}, "values": {"refractive_index_at_long_wavelengths": 1.86, "electronic_permittivity": 3.46, "refractive_index_at_589_nm": 1.92, "birefringence_at_long_wavelengths": 0.006, "birefringence_at_589_nm": 0.008, "abbe_number": 17, "onset_of_direct_absorption_at_1_per_μm_eV": 2.93, "onset_above_band_gap_eV": 0.01, "onset_of_direct_absorption_at_10_per_μm_eV": 4.2, "direct_absorption_at_589_nm_per_μm": 0, "efficiency_of_an_ideal_solar_cell_0.5_μm_thick_by_direct_absorption_percent": 2.5}, "ground_state": {"method": "r²SCAN+U", "program": "dft", "energy_above_hull_meV_per_atom": 0, "magnetic_order": "ferromagnetic", "kind_of_order_is_decided_in_this_method": false}, "notes_on_the_results": {"notes": ["Every transition is moved up by 0.67 eV, which makes the least direct gap 2.93 eV, as in HSE06. That is also its band gap, to within 0.02 eV. The calculated cell is nearly 2 copies of a smaller one, whose bands it folds together, so the least direct gap here may be an indirect gap of that smaller cell.", "The transition across r²SCAN+U's least direct gap, at the zone-boundary point k = (1, 0, 0) in this cell's folded zone, is weak: its Kane energy 2|p|²/m is 0.02 eV, as a mean over polarisations. The first transition at that point whose mean Kane energy is 1 eV or more lies 1.60 eV higher.", "Some polarisation reaches 1 per μm at 2.93 eV, but from 3.41 to 3.88 eV none does, and only at 3.97 eV do they all. The first polarisation lies perpendicular to the ab plane and the last nearly perpendicular to the ab plane, 8° apart. In between, the strongest absorption falls back to 0.03 per μm, at 3.47 eV.", "Up to 10 eV, the mean ε₂, smoothed by 0.1 eV, has peaks of 4.9 at 4.9 eV, 2.0 at 7.9 eV and 1.7 at 9.5 eV.", "Sunlight (AM1.5G) offers 2.3 mA/cm² above the band gap of 2.92 eV, of which a film 500 nm thick on a mirror, with no reflection at its front, absorbs 1.1. With only the radiative loss of a perfect absorber with that gap, a film's efficiency would be 2.5%.", "A weaker band lies below the main absorption, and the onset at 1 per μm may be either's.", "The remaining notes are on the crystal's structure and ground state.", "The crystal's relaxation began in space group R32 with 70 atoms in the primitive cell, and didn't keep that symmetry.", "The magnetic order is undecided, since the lowest states are too close to rank with confidence."]}, "run_times": {"this_property": ["HSE06 single point with band energies (70 atoms, 9 k-points, bands at 5 k-points, spin-polarised): 5.2 min on 32 vCPUs (Intel Xeon).", "r²SCAN+U single point with independent-particle optics (70 atoms, 64 k-points, 488 bands, k·p interpolation between the k-points, spin-polarised): 8.5 min on 16 vCPUs (AMD EPYC).", "r²SCAN+U single point with independent-particle optics (70 atoms, 64 k-points, 1 k-point for the optics, 146 empty bands, spin-polarised): 19 min on 16 vCPUs (AMD EPYC).", "Together these used 10 vCPU-hours."]}}